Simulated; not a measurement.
{"formula": "Ga2Te2S", "space_group": "Cc", "property": "electric field gradients and quadrupole couplings", "method": {"name": "r²SCAN+rVV10", "program": "dft", "known_error": "In our tests on 74 crystals, 83 quadrupole couplings of various elements lay typically 10% from the measured ones, and within 25% four times in five, though small ones can be far off."}, "notes": ["The gradients are for atoms at rest. Vzz is the tensor's principal value of largest size. A coupling is the size of eQVzz/h, for the isotope's tabulated quadrupole moment Q (Stone, IAEA, INDC(NDS)-0833, 2021). A site's number counts its element's sites in the structure's order.", "Spin–orbit coupling is left out, which can move the gradients at and beside Te. In our tests it moved some heavy elements' by next to nothing, and Bi's in Bi₂Se₃ by over half.", "The remaining notes are on the crystal's structure and ground state.", "Without spin–orbit coupling, a narrow gap in r²SCAN+rVV10 of a compound of Sb, Te, Hg or Tl can be too wide as well as too narrow."], "values": {"sites": {"Ga1": {"Vzz_1e21_V_per_m2": -4.16, "asymmetry": 0.48, "Vzz_axis": "at 75° to its shortest bond (to S)", "isotope": "69Ga", "quadrupole_coupling_size_MHz": 17.2, "highest_NQR_line_MHz": 8.92}, "Ga2": {"Vzz_1e21_V_per_m2": -3.66, "asymmetry": 0.6, "Vzz_axis": "towards a neighbouring Te", "isotope": "69Ga", "quadrupole_coupling_size_MHz": 15.1, "highest_NQR_line_MHz": 8.0}, "Te1": {"Vzz_1e21_V_per_m2": -25.8, "asymmetry": 0.38}, "Te2": {"Vzz_1e21_V_per_m2": -51.0, "asymmetry": 0.49}, "S": {"Vzz_1e21_V_per_m2": -11.5, "asymmetry": 0.14, "isotope": "33S", "quadrupole_coupling_size_MHz": 19.3, "highest_NQR_line_MHz": 9.7}}}, "structure": {"cell": {"a": 12.154, "b": 6.879, "c": 7.505, "beta": 119.36}, "sites": [["Ga", "4a", 0, 0.0783, 0], ["Ga", "4a", 0.1486, 0.4117, 0.468], ["Te", "4a", 0.2884, 0.373, 0.8697], ["Te", "4a", 0.4371, 0.086, 0.3419], ["S", "4a", 0.1157, 0.0832, 0.3632]], "relaxed_in": "r²SCAN+rVV10", "starting_structure": "a calculated one from the Open Quantum Materials Database"}, "ground_state": {"method": "r²SCAN+rVV10", "program": "dft", "energy_above_hull_meV_per_atom": 67, "magnetic_order": "none"}, "notes_on_the_results": {"notes": ["By Löwdin's projections, Ga1's p orbital along the axis of Vzz holds 0.63 electrons, and the two across it 0.57 each on average; Ga2's p orbital along the axis of Vzz holds 0.66 electrons, and the two across it 0.59 each on average. These counts move charge from anions to cations, so they compare only between sites with like neighbours, and to about 0.03 electron. In our tests an imbalance of under 0.2 electron followed the gradient poorly.", "The remaining notes are on the crystal's structure and ground state.", "Another structure of this formula, one from OQMD in space group Cc too but with its atoms arranged differently, lies 35 meV per atom below the crystal."]}, "run_times": {"this_property": ["r²SCAN+rVV10 single point with electric field gradients (10 atoms, 144 k-points): 19 s on 16 vCPUs (Intel Xeon).", "r²SCAN+rVV10 single point (10 atoms, 144 k-points): 21 s on 16 vCPUs (Intel Xeon).", "Together these used 11 vCPU-minutes."]}}